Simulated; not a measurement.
{"formula": "LaMgBi3", "space_group": "Pbcm", "property": "Bader charges", "method": {"name": "r²SCAN+rVV10, with Bader's analysis of the density", "program": "our DFT code", "known_error": "In our tests on over 100 crystals, our DFT code's and VASP's mean charges of an element differed by 0.01 e in the median, and by about 0.3 e at most, in perchlorates, where our DFT code's match a calculation with all the electrons."}, "notes": ["Sites are numbered by element in the order of the structure's list, and are given only where an element's atoms differ by 0.05 e or more.", "A Bader charge is not an oxidation state: in a salt it's usually smaller, and in an alloy it also counts how the atoms share the space.", "Our own script averages the atoms' charges, and gives any maximum of the density on a bond between two like atoms of a non-metal or metalloid to those atoms.", "Electrons between the atoms, as in an electride, count as an atom's unless the density has a maximum there.", "The values leave out spin–orbit coupling."], "structure": {"cell": {"a": 14.09, "b": 6.457, "c": 6.596}, "sites": [["La", "4d", 0.1823, 0.0039, 0.25], ["Mg", "4c", 0.6063, 0.25, 0], ["Bi", "4c", 0.998, 0.25, 0], ["Bi", "4d", 0.2497, 0.4998, 0.25], ["Bi", "4d", 0.4221, 0.1747, 0.25]], "relaxed_in": "r²SCAN+rVV10", "starting_structure": "a calculated one from the Alexandria database"}, "values": {"mean_charges_e": {"La": 1.44, "Mg": 1.48, "Bi": -0.97}, "charges_of_unlike_sites_e": {"Bi1": -0.59, "Bi2": -1.33, "Bi3": -1.0}, "mean_basin_volumes_Å3": {"La": 24.3, "Mg": 8.2, "Bi": 39.2}}, "ground_state": {"method": "r²SCAN+rVV10", "program": "our DFT code", "energy_above_hull_meV_per_atom": 48, "magnetic_order": "none"}, "run_times": {"this_property": ["Our DFT code, r²SCAN+rVV10 single point with Bader charges (20 atoms, 168 k-points): 27 s on 16 vCPUs (AMD EPYC)."]}}